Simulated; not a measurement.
{"molecule": "FeCp(NH2)", "what": "How amido(cyclopentadienyl)iron ionises, takes up an electron and breaks into ions, in the gas", "formula": "C5H7FeN", "ligands": {"Cp": "cyclopentadienyl", "NH2": "amido"}, "about": "Each species is calculated as one molecule in vacuum, in its lowest form found. Molecules are chosen to fill series, and some have never been made.", "series": ["The ions of MCp(NH2), in the gas", "The ions of FeCpX, in the gas", "Ions by the loss of Cp from MCp(NH2), in the gas", "Ions by the loss of Cp from FeCpX, in the gas", "Ions by the loss of NH2 from MCp(NH2), in the gas", "Ions by the loss of X from FeCpX, in the gas"], "method": {"program": "PySCF 2.15.1, with density fitting. Our own code converges most of its orbitals, by direct minimisation, moves the atoms, and does some of its sums in a faster order.", "structures": "Relaxed in ωB97X-D3(BJ) and def2-TZVP (def2-SVP on C and H past 12 atoms), with core potentials beyond Kr, and with diffuse s and p functions for an anion. Differences of its forces gave the harmonic vibrations. Hirshfeld's charges and spins rest on spherical, spin-restricted Hartree–Fock atoms in their ground configurations, with fractional fillings.", "search": "A neutral's shapes, conformers and spins were searched with the learned potential OrbMol-v2, and then with DFT. Each ion was relaxed in its likely spins, first in def2-SVP, from the neutral's structure, from forms that the potential proposed and, with up to 8 atoms, from stretched and bent ones. It's the lowest form that any start reached, even if its bonds changed. Other isomers weren't searched for, and may lie lower.", "energies": "Differences of single points on those structures, with all electrons and scalar relativity (X2C), in x2c-TZVPPall with diffuse s, p and d functions (on H, x2c-TZVPall with a diffuse s). Each electronic state is the lowest found in ωB97X-D3(BJ), and the other methods start from it. Open shells are unrestricted, and so is a singlet where that was found to lower it. The main method is ωB97M-V, whose VV10 term is added after convergence, and B2GP-PLYP is a double hybrid. Each species has the spin that is lowest in ωB97M-V, unless all three other functionals put another lower. PBE0, and r²SCAN more so, tend to spread a hole or an extra electron too widely, which makes such ions too stable. An anion counts only if it holds its electron, in ωB97M-V and at its own structure, since the energy of one that doesn't depends on the basis.", "CCSD(T)": "On BHandHLYP's determinant of the same state, in x2c-QZVPPall with diffuse s to f functions (on H, x2c-TZVPPall with diffuse s and p). The empty orbitals are cut to the natural ones with fillings over about 10⁻⁴, and MP2 adds the rest. The valence is correlated, with the outer core of groups 1 to 12 and the filled d shell of groups 13 and 14. It isn't extrapolated to a complete basis.", "shared_terms": "Every method's value includes the same spin–orbit shift, from two-component X2C with Boettger's screening, in a split-valence basis, with 30% exact and 70% non-collinear Slater exchange, whose spin part is scaled where a transition metal's spin would otherwise change. In tests that scaling itself lowered a state by up to 0.14 eV (2% of an ionisation energy), and which states had it isn't recorded. The shift can also miss much of a degenerate level's lowering, which matters most in small radicals of heavy metals. Adiabatic values and thresholds are for 0 K, with the same unscaled zero-point energies. Vertical ones have none. An affinity is positive where the anion lies below the neutral.", "neutrals_whose_search_was_refined_in_PBE0-D3(BJ)_in_dft": ["FeCp(NH2)", "Cp", "FeCp", "NH2"]}, "checks_against_measurements": ["On 24 measured vertical ionisation energies of transition metals' compounds (d⁰ and d¹⁰ halides and oxides, metallocenes and two carbonyls), ωB97M-V is off by a mean of 0.22 eV (2.3%), which passes the limit of 5% that was set beforehand, as do its trends. It had no case like this one, so this counts as unchecked.", "On 23 measured adiabatic ionisation energies of transition metals' compounds (small oxides, carbonyls, Cp compounds and three monofluorides), ωB97M-V is off by a mean of 0.22 eV (2.9%), which passes the limit of 5% that was set beforehand, as do its trends. It had no case like this one, so this counts as unchecked.", "On 36 measured adiabatic electron affinities of transition metals' compounds (mostly oxides and carbonyls, with only two halides), ωB97M-V is off by a mean of 0.20 eV (9.8%), which passes the limit of 12% that was set beforehand, as do its trends. It had no case like this one, so this counts as unchecked.", "On 14 measured vertical detachment energies (two thirds of them of metal halides' closed-shell anions), ωB97M-V is off by a mean of 0.13 eV (2.7%), but that is too few to judge. It gave no value for 1 more. Its mean signed error is -2.0%, and its largest is 0.22 eV. Its differences between related molecules are 17% off, and 5 of the 5 that are clearly not zero have the right sign. The other methods' mean errors are PBE0-D3(BJ) 11.1% on 14, r²SCAN-D4 15.0% on 14, B2GP-PLYP-D3(BJ) 5.4% on 14, CCSD(T) 1.2% on 14.", "On 16 measured thresholds of dissociative ionisation (of halomethanes, three hydrides and three carbonyls), ωB97M-V is off by a mean of 0.25 eV (2.1%), which passes the limit of 3% that was set beforehand, as do its trends. It had no case like this one, so this counts as unchecked.", "Vertical affinities and the other thresholds have no check of their own."], "check_of_the_search": "120 of these molecules, of up to 25 atoms, were drawn at random and calculated again from other starts, with twice the search. Of 63 main-group ones, 59 kept their ionisation energies and adiabatic affinity within 0.05 eV (about 0.5% of an ionisation energy), and in 1 a value changed by over 0.2 eV or only one search found the ion. Of 57 with a transition metal, 54 kept their ionisation energies and adiabatic affinity within 0.05 eV (about 0.5% of an ionisation energy), and in none a value changed by over 0.2 eV or only one search found the ion.", "check_in_a_second_code": "Psi4 1.11 repeated ωB97M-V's single points for 56 small molecules drawn at random, from its own first guess and with no search for the electronic state. Of 99 adiabatic ionisation energies and affinities, 88 agree within 0.02 eV (about 0.2% of an ionisation energy, or 1% of an affinity), and 9 differ by over 0.1 eV. In 8 of those Psi4's total energies are the higher, as they would be if it stopped in a higher state. The median difference is 0.3 meV. ", "doubts": ["Some of these results are doubtful; see the notes after them."], "ionisation": {"vertical_ionisation_energy": {"eV": {"ωB97M-V": 7.66, "PBE0-D3(BJ)": 7.37, "r²SCAN-D4": 7.07, "B2GP-PLYP-D3(BJ)": 7.75, "CCSD(T)": 7.59}, "agreement": "They agree on its sign, and span 0.68 eV (9% of ωB97M-V's).", "of_which_eV": {"spin–orbit": 0.0}}, "adiabatic_ionisation_energy": {"eV": {"ωB97M-V": 7.5, "PBE0-D3(BJ)": 7.25, "r²SCAN-D4": 6.89, "B2GP-PLYP-D3(BJ)": 7.6, "CCSD(T)": 7.37}, "agreement": "They agree on its sign, and span 0.71 eV (9% of ωB97M-V's).", "of_which_eV": {"zero-point": 0.03, "spin–orbit": 0.0}}, "the_ion's_relaxation_from_the_neutral's_structure_in_ωB97M-V_eV": -0.19, "the_orbital_that_is_emptied_in_ωB97M-V": {"percent_on": {"N 2p": 48, "C 2p": 34, "Fe 3d": 17}, "rms_radius_Å": 2.1, "without_that_electron_it_is_a": "quartet"}}, "attachment": {"vertical_electron_affinity": {"eV": {"ωB97M-V": 0.43, "PBE0-D3(BJ)": 0.28, "r²SCAN-D4": 0.51, "B2GP-PLYP-D3(BJ)": -0.17, "CCSD(T)": 0.29}, "agreement": "They disagree on its sign, and span 0.68 eV (158% of ωB97M-V's).", "of_which_eV": {"spin–orbit": 0.0}}, "adiabatic_electron_affinity": {"eV": {"ωB97M-V": 0.57, "PBE0-D3(BJ)": 0.41, "r²SCAN-D4": 0.6, "B2GP-PLYP-D3(BJ)": -0.01, "CCSD(T)": 0.5}, "agreement": "They leave its sign open, as one is within 0.05 eV of zero, and span 0.61 eV (107% of ωB97M-V's).", "of_which_eV": {"zero-point": 0.07, "spin–orbit": 0.0}}, "anion's_vertical_detachment_energy": {"eV": {"ωB97M-V": 0.71, "PBE0-D3(BJ)": 0.53, "r²SCAN-D4": 0.77, "B2GP-PLYP-D3(BJ)": 0.1, "CCSD(T)": 0.66}, "agreement": "They agree on its sign, and span 0.67 eV (94% of ωB97M-V's).", "of_which_eV": {"spin–orbit": 0.0}}, "the_ion's_relaxation_from_the_neutral's_structure_in_ωB97M-V_eV": -0.07, "the_extra_electron's_orbital_in_the_relaxed_anion_in_ωB97M-V": {"percent_on": {"Fe 3d": 61, "Fe 4s": 33, "beyond the free atoms' filled and partly filled shells": 5}, "rms_radius_Å": 1.6, "without_that_electron_it_is_a": "quintet"}}, "breaking": {"a_threshold_is": "The least energy that an electron has to bring, for two parts at rest in their lowest forms. An ion can appear later than that, since no barrier or rate of breaking is calculated, and attachment happens only at the molecule's resonances, which aren't calculated either. A negative threshold means that the step gives out energy. To break a bond into neutrals or an ion pair, an electron usually has to excite the molecule first, which can take several eV more than the energy given. Only the breaks that are listed were calculated, and another, such as one within a ligand or the loss of H2 or HX, may need less.", "breaks": [{"parts": [{"species": "Fe(NH2)", "name": "amidoiron", "spins": {"Fe(NH2)": "sextet", "Fe(NH2)⁺": "quintet", "Fe(NH2)⁻": "quintet"}, "in_ωB97M-V_eV": {"adiabatic ionisation energy": 6.95, "adiabatic electron affinity": 1.15}}, {"species": "Cp", "name": "cyclopentadienyl radical", "spins": {"Cp": "doublet", "Cp⁺": "triplet", "Cp⁻": "singlet"}, "in_ωB97M-V_eV": {"adiabatic ionisation energy": 8.32, "adiabatic electron affinity": 1.78}}], "thresholds": [{"bond dissociation energy at 0 K": "FeCp(NH2) → Fe(NH2) + Cp", "eV": {"ωB97M-V": 3.83, "PBE0-D3(BJ)": 3.63, "r²SCAN-D4": 3.66, "B2GP-PLYP-D3(BJ)": 3.71, "CCSD(T)": 3.92}, "agreement": "They agree on its sign, and span 0.29 eV (8% of ωB97M-V's).", "of_which_eV": {"zero-point": -0.15, "spin–orbit": 0.0}}, {"dissociative ionisation": "e⁻ + FeCp(NH2) → Fe(NH2)⁺ + Cp + 2 e⁻", "eV": {"ωB97M-V": 10.78, "PBE0-D3(BJ)": 10.72, "r²SCAN-D4": 10.75, "B2GP-PLYP-D3(BJ)": 10.85, "CCSD(T)": 11.11}, "agreement": "They agree on its sign, and span 0.39 eV (4% of ωB97M-V's).", "of_which_eV": {"zero-point": -0.14, "spin–orbit": 0.0}, "dissociation_energy_of_FeCp(NH2)⁺_into_these_in_ωB97M-V_eV": 3.27}, {"dissociative ionisation": "e⁻ + FeCp(NH2) → Fe(NH2) + Cp⁺ + 2 e⁻", "eV": {"ωB97M-V": 12.15, "PBE0-D3(BJ)": 11.88, "r²SCAN-D4": 11.85, "B2GP-PLYP-D3(BJ)": 11.89, "CCSD(T)": 12.31}, "agreement": "They agree on its sign, and span 0.46 eV (4% of ωB97M-V's).", "of_which_eV": {"zero-point": -0.07, "spin–orbit": 0.0}, "dissociation_energy_of_FeCp(NH2)⁺_into_these_in_ωB97M-V_eV": 4.64}, {"dissociative attachment": "e⁻ + FeCp(NH2) → Fe(NH2)⁻ + Cp", "eV": {"ωB97M-V": 2.68, "PBE0-D3(BJ)": 2.69, "r²SCAN-D4": 2.63, "B2GP-PLYP-D3(BJ)": 2.77, "CCSD(T)": 2.85}, "agreement": "They agree on its sign, and span 0.22 eV (8% of ωB97M-V's).", "of_which_eV": {"zero-point": -0.18, "spin–orbit": 0.0}, "dissociation_energy_of_FeCp(NH2)⁻_into_these_in_ωB97M-V_eV": 3.25}, {"dissociative attachment": "e⁻ + FeCp(NH2) → Fe(NH2) + Cp⁻", "eV": {"ωB97M-V": 2.05, "PBE0-D3(BJ)": 1.9, "r²SCAN-D4": 1.97, "B2GP-PLYP-D3(BJ)": 1.87, "CCSD(T)": 2.11}, "agreement": "They agree on its sign, and span 0.24 eV (12% of ωB97M-V's).", "of_which_eV": {"zero-point": -0.15, "spin–orbit": 0.0}, "dissociation_energy_of_FeCp(NH2)⁻_into_these_in_ωB97M-V_eV": 2.62}, {"ion pair": "e⁻ + FeCp(NH2) → Fe(NH2)⁺ + Cp⁻ + e⁻", "eV": {"ωB97M-V": 9.0, "PBE0-D3(BJ)": 8.99, "r²SCAN-D4": 9.06, "B2GP-PLYP-D3(BJ)": 9.01, "CCSD(T)": 9.3}, "agreement": "They agree on its sign, and span 0.31 eV (3% of ωB97M-V's).", "of_which_eV": {"zero-point": -0.14, "spin–orbit": 0.0}}]}, {"parts": [{"species": "FeCp", "name": "(cyclopentadienyl)iron", "spins": {"FeCp": "sextet", "FeCp⁺": "quintet", "FeCp⁻": "quintet"}, "in_ωB97M-V_eV": {"adiabatic ionisation energy": 6.49, "adiabatic electron affinity": 0.87}}, {"species": "NH2", "name": "amino radical", "spins": {"NH2": "doublet", "NH2⁺": "triplet", "NH2⁻": "singlet"}, "in_ωB97M-V_eV": {"adiabatic ionisation energy": 11.11, "adiabatic electron affinity": 0.67}}], "thresholds": [{"bond dissociation energy at 0 K": "FeCp(NH2) → FeCp + NH2", "eV": {"ωB97M-V": 3.77, "PBE0-D3(BJ)": 3.53, "r²SCAN-D4": 3.52, "B2GP-PLYP-D3(BJ)": 3.59, "CCSD(T)": 3.68}, "agreement": "They agree on its sign, and span 0.25 eV (7% of ωB97M-V's).", "of_which_eV": {"zero-point": -0.14, "spin–orbit": 0.0}}, {"dissociative ionisation": "e⁻ + FeCp(NH2) → FeCp⁺ + NH2 + 2 e⁻", "eV": {"ωB97M-V": 10.27, "PBE0-D3(BJ)": 10.15, "r²SCAN-D4": 10.2, "B2GP-PLYP-D3(BJ)": 10.26, "CCSD(T)": 10.4}, "agreement": "They agree on its sign, and span 0.25 eV (2% of ωB97M-V's).", "of_which_eV": {"zero-point": -0.13, "spin–orbit": 0.0}, "dissociation_energy_of_FeCp(NH2)⁺_into_these_in_ωB97M-V_eV": 2.76}, {"dissociative ionisation": "e⁻ + FeCp(NH2) → FeCp + NH2⁺ + 2 e⁻", "eV": {"ωB97M-V": 14.88, "PBE0-D3(BJ)": 14.62, "r²SCAN-D4": 14.61, "B2GP-PLYP-D3(BJ)": 14.67, "CCSD(T)": 14.81}, "agreement": "They agree on its sign, and span 0.27 eV (2% of ωB97M-V's).", "of_which_eV": {"zero-point": -0.2, "spin–orbit": 0.0}, "dissociation_energy_of_FeCp(NH2)⁺_into_these_in_ωB97M-V_eV": 7.38}, {"dissociative attachment": "e⁻ + FeCp(NH2) → FeCp⁻ + NH2", "eV": {"ωB97M-V": 2.91, "PBE0-D3(BJ)": 2.89, "r²SCAN-D4": 2.71, "B2GP-PLYP-D3(BJ)": 2.94, "CCSD(T)": 2.91}, "agreement": "They agree on its sign, and span 0.23 eV (8% of ωB97M-V's).", "of_which_eV": {"zero-point": -0.19, "spin–orbit": 0.0}, "dissociation_energy_of_FeCp(NH2)⁻_into_these_in_ωB97M-V_eV": 3.48}, {"dissociative attachment": "e⁻ + FeCp(NH2) → FeCp + NH2⁻", "eV": {"ωB97M-V": 3.1, "PBE0-D3(BJ)": 2.99, "r²SCAN-D4": 2.99, "B2GP-PLYP-D3(BJ)": 2.95, "CCSD(T)": 2.96}, "agreement": "They agree on its sign, and span 0.15 eV (5% of ωB97M-V's).", "of_which_eV": {"zero-point": -0.15, "spin–orbit": 0.0}, "dissociation_energy_of_FeCp(NH2)⁻_into_these_in_ωB97M-V_eV": 3.67}, {"ion pair": "e⁻ + FeCp(NH2) → FeCp⁺ + NH2⁻ + e⁻", "eV": {"ωB97M-V": 9.6, "PBE0-D3(BJ)": 9.61, "r²SCAN-D4": 9.67, "B2GP-PLYP-D3(BJ)": 9.62, "CCSD(T)": 9.68}, "agreement": "They agree on its sign, and span 0.08 eV (1% of ωB97M-V's).", "of_which_eV": {"zero-point": -0.14, "spin–orbit": 0.0}}]}], "notes": ["In ωB97M-V the lowest dissociative ionisation here is e⁻ + FeCp(NH2) → FeCp⁺ + NH2 + 2 e⁻, at 10.27 eV. It's the lowest in the other methods too.", "In ωB97M-V the lowest dissociative attachment here is e⁻ + FeCp(NH2) → Fe(NH2) + Cp⁻, at 2.05 eV. It's the lowest in the other methods too."]}, "structures": [{"species": "FeCp(NH2)", "spin": "quintet", "⟨S²⟩_in_ωB97M-V": 6.01, "spins_relaxed": ["triplet", "quintet"], "in_ωB97X-D3(BJ)": {"parts": [{"part": "Fe", "count": 1, "Hirshfeld_charge_e": 0.38, "Hirshfeld_spin": 3.56}, {"part": "Cp", "count": 1, "distances_Å": {"Fe–C": [2.229, 2.26, 2.266, 2.326, 2.331]}, "Hirshfeld_charge_e": -0.14, "Hirshfeld_spin": 0.24}, {"part": "NH2", "count": 1, "distances_Å": {"Fe–N": 1.854}, "Hirshfeld_charge_e": -0.24, "Hirshfeld_spin": 0.19}], "angles_degrees": {"Cp–Fe–N": [176]}, "zero_point_energy_eV": 2.929, "atoms_Å": "Fe 0.000 0.000 0.000; C 0.095 1.955 -1.129; C -1.162 1.378 -1.471; C -1.935 1.268 -0.286; C -1.162 1.775 0.797; C 0.094 2.210 0.276; H 0.904 2.186 -1.822; H -1.471 1.065 -2.468; H -2.941 0.855 -0.215; H -1.482 1.841 1.837; H 0.898 2.677 0.845; N 0.685 -1.699 0.287; H 0.469 -2.292 1.075; H 1.379 -2.156 -0.286"}}, {"species": "FeCp(NH2)⁺", "spin": "quartet", "⟨S²⟩_in_ωB97M-V": 4.01, "spins_relaxed": ["doublet", "quartet", "sextet"], "electronic_energies_of_other_low_spins_over_this_one_eV": {"doublet": {"ωB97M-V": 0.17, "PBE0-D3(BJ)": 0.48, "r²SCAN-D4": 0.23, "B2GP-PLYP-D3(BJ)": 0.15}, "sextet": {"ωB97M-V": 0.26, "PBE0-D3(BJ)": 0.23, "r²SCAN-D4": 0.35, "B2GP-PLYP-D3(BJ)": 0.0}}, "starts_relaxed": {"by the learned potential": 66, "by DFT": 6}, "in_ωB97X-D3(BJ)": {"parts": [{"part": "Fe", "count": 1, "Hirshfeld_charge_e": 0.49, "Hirshfeld_spin": 3.12}, {"part": "Cp", "count": 1, "distances_Å": {"Fe–C": [2.119, 2.185, 2.193, 2.205, 2.215]}, "Hirshfeld_charge_e": 0.4, "Hirshfeld_spin": 0.09}, {"part": "NH2", "count": 1, "distances_Å": {"Fe–N": 1.786}, "Hirshfeld_charge_e": 0.1, "Hirshfeld_spin": -0.2}], "angles_degrees": {"Cp–Fe–N": [177]}, "zero_point_energy_eV": 2.962, "atoms_Å": "Fe 0.000 0.000 0.000; C 0.209 1.890 -1.075; C -1.043 1.337 -1.409; C -1.831 1.230 -0.201; C -1.060 1.710 0.873; C 0.231 2.077 0.350; H 1.031 2.098 -1.762; H -1.371 1.030 -2.404; H -2.844 0.828 -0.142; H -1.362 1.756 1.920; H 1.063 2.482 0.929; N 0.744 -1.588 0.340; H 0.544 -2.175 1.147; H 1.485 -2.024 -0.205"}}, {"species": "FeCp(NH2)⁻", "spin": "quartet", "⟨S²⟩_in_ωB97M-V": 3.85, "spins_relaxed": ["doublet", "quartet", "sextet"], "starts_relaxed": {"by the learned potential": 66, "by DFT": 7}, "in_ωB97X-D3(BJ)": {"parts": [{"part": "Fe", "count": 1, "Hirshfeld_charge_e": -0.01, "Hirshfeld_spin": 2.88}, {"part": "Cp", "count": 1, "distances_Å": {"Fe–C": [2.263, 2.314, 2.384, 2.472, 2.516]}, "Hirshfeld_charge_e": -0.58, "Hirshfeld_spin": 0.06}, {"part": "NH2", "count": 1, "distances_Å": {"Fe–N": 1.93}, "Hirshfeld_charge_e": -0.41, "Hirshfeld_spin": 0.06}], "angles_degrees": {"Cp–Fe–N": [177]}, "zero_point_energy_eV": 2.86, "atoms_Å": "Fe 0.000 0.000 0.000; C 0.632 1.164 1.834; C 0.729 -0.217 2.185; C 1.830 -0.773 1.472; C 2.409 0.253 0.684; C 1.670 1.447 0.896; H -0.075 1.886 2.248; H 0.099 -0.745 2.904; H 2.153 -1.816 1.504; H 3.244 0.132 -0.010; H 1.871 2.416 0.434; N -1.297 -0.410 -1.369; H -1.167 0.065 -2.258; H -1.412 -1.393 -1.594"}}], "notes_on_the_results": {"doubts": ["In the reference determinant of CCSD(T), FeCp(NH2)⁺ is a mixture of spins (⟨S²⟩ is 4.31, against 3.75 for a pure quartet), which makes CCSD(T) and B2GP-PLYP-D3(BJ) less sure.", "FeCp(NH2)⁺ keeps 1 imaginary mode, of up to 106i cm⁻¹, which pushing the atoms that way didn't remove.", "In the reference determinant of CCSD(T), FeCp(NH2)⁻ is a mixture of spins (⟨S²⟩ is 4.25, against 3.75 for a pure quartet), which makes CCSD(T) and B2GP-PLYP-D3(BJ) less sure.", "In B2GP-PLYP-D3(BJ), FeCp(NH2)⁻ slid away from the electronic state that it started in.", "The methods disagree on the spin of Fe(NH2): the quartet is lower in ωB97M-V, by up to 0.13 eV. The relaxed Fe(NH2) is taken as the sextet in every method.", "The quartet of FeCp lies too close to its sextet to be sure of its spin.", "In ωB97M-V, FeCp(NH2)⁺ at the neutral's structure is a mixture of spins (⟨S²⟩ is 4.18, against 3.75 for a pure quartet), and no energy is corrected for that.", "In the reference determinant of CCSD(T), FeCp(NH2)⁻ at the neutral's structure is a mixture of spins (⟨S²⟩ is 4.59, against 3.75 for a pure quartet), which makes CCSD(T) and B2GP-PLYP-D3(BJ) less sure.", "In B2GP-PLYP-D3(BJ), FeCp(NH2)⁻ at the neutral's structure slid away from the electronic state that it started in."]}, "run_times": ["ωB97X-D3(BJ) relaxations of a neutral species, with its vibrations, and its single points in four functionals and with spin–orbit coupling, and its ions at that structure, its Hartree–Fock orbitals and its dipole in small fields, in PySCF, 2 runs (11 to 14 atoms): 1,368 to 1,977 s each on 8 vCPUs (AMD EPYC).", "CCSD(T) in a quadruple-zeta basis, in PySCF, 6 runs (14 atoms): 2,230 to 5,186 s each on 32 vCPUs (AMD EPYC, Intel Xeon).", "search over the ions' shapes, conformers and spins, with the learned potential OrbMol-v2, 5 runs (3 to 14 atoms): 16 to 126 s each on 4 vCPUs (AMD EPYC).", "ωB97X-D3(BJ) relaxations of a cation, with its vibrations, and its single points in four functionals and with spin–orbit coupling, in PySCF, 2 runs (11 to 14 atoms): 1,274 to 1,754 s each on 8 vCPUs (AMD EPYC).", "ωB97X-D3(BJ) relaxations of an anion, with its vibrations, and its single points in four functionals and with spin–orbit coupling, in PySCF, 2 runs (11 to 14 atoms): 1,583 to 2,781 s each on 8 vCPUs (AMD EPYC).", "search over shapes, conformers and spins, with the learned potential OrbMol-v2 (4 atoms): 18 s on 4 vCPUs (AMD EPYC).", "ωB97X-D3(BJ) relaxations of a neutral species, with its vibrations, and its single points in four functionals and with spin–orbit coupling, and its ions at that structure, its Hartree–Fock orbitals and its dipole in small fields, in PySCF, 3 runs (3 to 10 atoms): 36 to 519 s each on 4 vCPUs (AMD EPYC).", "CCSD(T) in a quadruple-zeta basis, in PySCF, 6 runs (4 to 10 atoms): 57 to 487 s each on 8 vCPUs (AMD EPYC, Intel Xeon).", "ωB97X-D3(BJ) relaxations of a cation, with its vibrations, and its single points in four functionals and with spin–orbit coupling, in PySCF, 3 runs (3 to 10 atoms): 22 to 537 s each on 4 vCPUs (AMD EPYC).", "ωB97X-D3(BJ) relaxations of an anion, with its vibrations, and its single points in four functionals and with spin–orbit coupling, in PySCF, 3 runs (3 to 10 atoms): 26 to 441 s each on 4 vCPUs (AMD EPYC).", "CCSD(T) in a quadruple-zeta basis, in PySCF, 6 runs (11 atoms): 1,417 to 2,876 s each on 16 vCPUs (AMD EPYC, Intel Xeon).", "CCSD(T) in a quadruple-zeta basis, in PySCF, 3 runs (3 atoms): 9 to 10 s each on 4 vCPUs (AMD EPYC)."]}